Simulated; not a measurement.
{"formula": "Nb2NiB3", "space_group": "Fmmm", "property": "electric field gradients and quadrupole couplings", "method": {"name": "r²SCAN", "program": "our DFT code", "known_error": "In our tests on 74 crystals, 83 quadrupole couplings of various elements lay typically 10% from the measured ones, and within 25% four times in five, though small ones can be far off."}, "notes": ["The gradients are for atoms at rest. Vzz is the tensor's principal value of largest size. A coupling is the size of eQVzz/h, for the isotope's tabulated quadrupole moment Q (Stone, IAEA, INDC(NDS)-0833, 2021). A site's number counts its element's sites in the structure's order.", "The gradient at Ni is less sure than the known error says. In our repeats of gradients over 0.3 × 10²¹ V/m² that passed our other checks, our DFT code's and VASP's sizes differed by over a quarter at 17 of 48 sites of Ni and 12 of 44 of Ir, against 4% of all others."], "caution": "Some of these results are doubtful; see the notes after them.", "values": {"sites": {"Nb1": {"Vzz_1e21_V_per_m2": -3.42, "asymmetry": 0.93, "isotope": "93Nb", "quadrupole_coupling_size_MHz": 26.4, "highest_NQR_line_MHz": 4.08}, "Nb2": {"Vzz_1e21_V_per_m2": -5.54, "asymmetry": 0.34, "isotope": "93Nb", "quadrupole_coupling_size_MHz": 42.9, "highest_NQR_line_MHz": 7.08}, "Ni": {"Vzz_1e21_V_per_m2": -2.24, "asymmetry": 0.98, "isotope": "61Ni", "quadrupole_coupling_size_MHz": 8.77, "highest_NQR_line_MHz": 5.04}, "B1": {"Vzz_1e21_V_per_m2": 0.33, "asymmetry": 0.92, "Vzz_axis": "along b", "isotope": "11B", "quadrupole_coupling_size_MHz": 0.328, "highest_NQR_line_MHz": 0.185}, "B2": {"Vzz_1e21_V_per_m2": -0.36, "asymmetry": 0.95, "Vzz_axis": "towards a neighbouring Ni", "isotope": "11B", "quadrupole_coupling_size_MHz": 0.356, "highest_NQR_line_MHz": 0.203}}}, "structure": {"cell": {"a": 6.556, "b": 6.677, "c": 11.324}, "sites": [["Nb", "8f", 0.25, 0.25, 0.25], ["Nb", "8h", 0, 0.2417, 0], ["Ni", "8i", 0, 0, 0.3325], ["B", "8i", 0, 0, 0.1577], ["B", "16n", 0.2366, 0, 0.0792]], "relaxed_in": "r²SCAN", "starting_structure": "a calculated one from the Alexandria database"}, "ground_state": {"method": "r²SCAN", "program": "our DFT code", "energy_above_hull_meV_per_atom": 59, "magnetic_order": "none"}, "notes_on_the_results": {"notes": ["By Löwdin's projections, B1's p orbital along the axis of Vzz holds 0.92 electrons, and the two across it 0.88 each on average; B2's p orbital along the axis of Vzz holds 0.94 electrons, and the two across it 0.88 each on average. These counts move charge from anions to cations, so they compare only between sites with like neighbours, and to about 0.03 electron. In our tests an imbalance of under 0.2 electron followed the gradient poorly.", "At Nb1, Nb2 and Ni, a coarser mesh of k-points may change the gradient by up to a quarter, or by 0.04 × 10²¹ V/m² where it is small.", "Where the asymmetry is near 1, Vzz's sign and axis say little."]}, "run_times": {"this_property": ["Our DFT code, r²SCAN single point with electric field gradients, 2 runs (12 atoms): 9 s (864 k-points) and 11 s (1,568 k-points) on 16 vCPUs (AMD EPYC).", "Our DFT code, r²SCAN single point (12 atoms, 864 k-points): 11 s on 16 vCPUs (AMD EPYC).", "Together these used 8.3 vCPU-minutes."]}}